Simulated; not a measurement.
{"formula": "PbInGaF6", "space_group": "P312", "property": "effective masses", "method": {"name": "r²SCAN without spin–orbit coupling or phonons, as the bare bands' conductivity masses, averaged over each edge's carriers at 300 K", "program": "The DFT code and BoltzTraP2 26.3.1", "known_error": "Without spin–orbit coupling, masses in compounds of Tl, Pb, Bi, Po or At can be far off, and in our tests on two lead chalcogenides were about four times the measured ones or more."}, "notes": ["A carrier's mass is the harmonic mean over directions.", "The distance to the next band is the least at one k-point, among the states within 0.1 eV of the edge.", "Spin–orbit coupling on its heavy atoms can change the masses markedly.", "Coordinates of k are in the reciprocal axes of the conventional cell.", "The remaining notes are on the crystal's structure and ground state.", "Without spin–orbit coupling, the gap in r²SCAN of a halide of Tl or Pb is typically about 10% too narrow.", "With spin–orbit coupling a gap in r²SCAN is usually too narrow, so it needn't be nearer the real one than the gap without."], "values": {"electron_mass_mₑ": 1.9, "electron_masses_by_direction_mₑ": {"in the ab plane": 4.7, "along c": 0.86}, "electron_density_of_states_mass_mₑ": 5.7, "effective_density_of_conduction_states_at_300_K_per_cm3": 3.4e+20, "conduction_bottom_at": "L", "distance_to_the_next_conduction_band_eV": 0.8, "hole_mass_mₑ": 2.0, "hole_masses_by_direction_mₑ": {"in the ab plane": 2.1, "along c": 1.9}, "hole_density_of_states_mass_mₑ": 2.8, "effective_density_of_valence_states_at_300_K_per_cm3": 1.2e+20, "valence_top_at": "near k = (0.33, 0.33, 0.25)", "distance_to_the_next_valence_band_eV": 1.32}, "structure": {"cell": {"a": 5.991, "c": 5.311}, "sites": [["Pb", "1a", 0, 0, 0], ["In", "1d", "1/3", "2/3", 0.5], ["Ga", "1e", "2/3", "1/3", 0], ["F", "6l", 0.4, 0.0747, 0.7976]], "relaxed_in": "r²SCAN", "starting_structure": "a calculated one from the Alexandria database"}, "ground_state": {"method": "r²SCAN", "program": "dft", "energy_above_hull_meV_per_atom": 93, "magnetic_order": "none"}, "run_times": {"this_property": ["r²SCAN single point with band energies, 2 runs (9 atoms, 80 k-points): 8 s (bands at 1 k-point) and 18 s (bands at 52 k-points) on 4 vCPUs (Intel Xeon).", "r²SCAN single point with band energies, 4 runs (9 atoms, 80 k-points): from 10 s (bands at 255 k-points) to 26 s (bands at 320 k-points) on 16 vCPUs (Intel Xeon), summing to 67 s.", "BoltzTraP2, band interpolation and Boltzmann transport (9 atoms, 2 bands, 468 irreducible k-points): 6 s on 4 vCPUs (AMD EPYC).", "Together these used 20 vCPU-minutes."]}}